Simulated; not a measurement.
{"formula": "Ta3Ru5B2", "space_group": "P4/mbm", "property": "Bader charges", "method": {"name": "r²SCAN, with Bader's analysis of the density", "program": "our DFT code", "known_error": "In our tests on over 100 crystals, our DFT code's and VASP's mean charges of an element differed by 0.01 e in the median, and by about 0.3 e at most, in perchlorates, where our DFT code's match a calculation with all the electrons."}, "notes": ["Sites are numbered by element in the order of the structure's list, and are given only where an element's atoms differ by 0.05 e or more.", "A Bader charge is not an oxidation state: in a salt it's usually smaller, and in an alloy it also counts how the atoms share the space.", "Our own script averages the atoms' charges, and gives any maximum of the density on a bond between two like atoms of a non-metal or metalloid to those atoms.", "Electrons between the atoms, as in an electride, count as an atom's unless the density has a maximum there.", "The values leave out spin–orbit coupling."], "values": {"mean_charges_e": {"Ta": 1.38, "Ru": -0.72, "B": -0.28}, "charges_of_unlike_sites_e": {"Ta1": 1.32, "Ta2": 1.42, "Ru1": -0.5, "Ru2": -0.77}, "mean_basin_volumes_Å3": {"Ta": 13.0, "Ru": 15.7, "B": 7.3}}, "structure": {"cell": {"a": 9.395, "c": 2.994}, "sites": [["Ta", "2a", 0, 0, 0], ["Ta", "4g", 0.1763, 0.6763, 0], ["Ru", "2c", 0, 0.5, 0.5], ["Ru", "8j", 0.0712, 0.2182, 0.5], ["B", "4g", 0.3787, 0.8787, 0]], "relaxed_in": "r²SCAN", "starting_structure": "a calculated one from the Materials Project"}, "ground_state": {"method": "r²SCAN", "program": "our DFT code", "energy_above_hull_meV_per_atom": 0, "magnetic_order": "none"}, "run_times": {"this_property": ["Our DFT code, r²SCAN single point with Bader charges (20 atoms, 324 k-points): 26 s on 16 vCPUs (AMD EPYC)."]}}